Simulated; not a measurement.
{"formula": "Ba2In2O5", "space_group": "Pmm2", "property": "relaxed structure and formation energy", "method": {"name": "r²SCAN", "program": "dft", "known_error": "On oxides and halides in our tests, it missed measured formation enthalpies by 0.07 eV per atom and volumes by 1% on average. Its competing phases and elements may have used any of our builds. Put on one zero, their energies agreed within 0.13 meV per atom in nine of ten, but about one magnetic run in fifty ended in another state."}, "notes": ["The hull is built from a list of measured and predicted phases of these elements, in the same method. Most of those were relaxed by a learned potential and then loosely by DFT, which in a few left the potential's cell as it was.", "A label such as Ba1 counts that element's sites, in the structure's order.", "The formation energy is relative to bcc Ba, tetragonal In and O₂ molecules.", "The gap of an oxide of Zn, Cd, In or tetravalent Sn in r²SCAN is often half the real one."], "values": {"formation_energy_eV_per_atom": -2.249, "energy_above_hull_meV_per_atom": 70, "cohesive_energy_eV_per_atom": 4.81, "band_gap_eV": 0.8, "gap_is_direct": false, "least_direct_gap_eV": 1.47, "density_g_per_cm3": 6.5, "volume_Å3_per_atom": 16.58, "magnetic_order": "none", "dimensions_of_bonding": 3, "is_polar": true, "nearest_neighbours_Å": {"In–O": 2.03, "Ba–O": 2.69}, "neighbours": {"Ba1": "11 O at 2.79 to 3.65 Å and 4 In (2 at 3.52 and 2 at 3.54 Å)", "Ba2": "9 O at 2.69 to 3.04 Å", "In1": "5 O (1 at 2.08, 2 at 2.10 and 2 at 2.11 Å) [InO₅ square pyramid]", "In2": "5 O (1 at 2.07, 2 at 2.13 and 2 at 2.19 Å)", "In3": "6 O at 2.03 to 2.30 Å [InO₆ octahedron, uneven bonds, angles 85 to 95°]", "In4": "4 O (1 at 2.04, 1 at 2.05 and 2 at 2.10 Å) [InO₄ square]", "O1 and O2": "2 In at 2.10 to 2.13 Å (143 to 149° apart) and 4 Ba (2 at 2.69 to 2.74 and 2 at 3.28 to 3.65 Å)", "O3, O4, O5, O7 and O8": "2 In at 2.03 to 2.21 Å (170 to 180° apart) and 4 Ba at 2.79 to 3.14 Å", "O6": "2 In at 2.04 and 2.30 Å (180° apart) and 4 Ba at 2.94 Å"}, "lowest_mixture_of_other_formulas": [{"formula": "Ba3In2O6", "space_group": "I4/mmm", "share_of_atoms": 0.611, "formation_energy_eV_per_atom": -2.413, "structure_is_from": "the Materials Project"}, {"formula": "BaIn2O4", "space_group": "P2_1/m", "share_of_atoms": 0.389, "formation_energy_eV_per_atom": -2.17, "structure_is_from": "OQMD"}], "energy_above_that_mixture_meV_per_atom": 70}, "measured": ["Measured on Ba2In2O5 (Ima2): optical gap 2.94 eV (at an unstated temperature, by diffuse reflectance spectroscopy, on a polycrystal).", "Measured on Ba2In2O5 (Ima2): volume 16.97 Å³/atom (diffraction)."], "structure": {"cell": {"a": 4.048, "b": 8.571, "c": 8.599}, "sites": [["Ba", "2g", 0, 0.2536, 0], ["Ba", "2g", 0, 0.2554, 0.4667], ["In", "1c", 0.5, 0, 0.2194], ["In", "1c", 0.5, 0, 0.7371], ["In", "1d", 0.5, 0.5, 0.2316], ["In", "1d", 0.5, 0.5, 0.727], ["O", "1a", 0, 0, 0.2854], ["O", "1a", 0, 0, 0.6585], ["O", "1b", 0, 0.5, 0.2115], ["O", "1c", 0.5, 0, 0.9774], ["O", "1d", 0.5, 0.5, 0.4883], ["O", "1d", 0.5, 0.5, 0.9646], ["O", "2h", 0.5, 0.2455, 0.2375], ["O", "2h", 0.5, 0.2547, 0.7204]], "relaxed_in": "r²SCAN", "before_relaxation": {"source": "a calculated one from the Materials Project", "space_group": "Aem2", "cell": {"a": 8.695, "b": 8.165, "c": 17.515}, "sites": [["Ba", "4c", 0.2432, 0.25, 0], ["Ba", "4c", 0.2431, 0.25, 0.2351], ["Ba", "4c", 0.2451, 0.25, 0.5054], ["Ba", "4c", 0.2473, 0.25, 0.7393], ["In", "4a", 0, 0, 0.1194], ["In", "4a", 0, 0, 0.3662], ["In", "4b", 0.5, 0, 0.1124], ["In", "4b", 0.5, 0, 0.3729], ["O", "4a", 0, 0, 0.2471], ["O", "4a", 0, 0, 0.4841], ["O", "4b", 0.5, 0, 0.4918], ["O", "4c", 0.0009, 0.25, 0.1058], ["O", "4c", 0.4866, 0.25, 0.3322], ["O", "4c", 0.5, 0.25, 0.1483], ["O", "8d", 0.2448, 0.0172, 0.8621], ["O", "8d", 0.2543, 0.0007, 0.6214]]}}, "notes_on_the_results": {"notes": ["DFT reaches this structure both by itself and after a learned potential has taken the relaxation's first steps. No distortion of lower symmetry was looked for, except any that an order of spins or orbitals brings, so the crystal may be unstable against one.", "The crystal's relaxation began in space group Aem2 with 36 atoms in the primitive cell, and ended within 0.03 Å of the higher symmetry of space group Pmm2.", "Through its 11 O, Ba1 shares faces with 6 Ba and 6 In, edges with 2 In, and corners with 11 Ba. Through its 9 O, Ba2 shares faces with 5 Ba and 2 In, edges with 1 Ba and 6 In, and corners with 9 Ba. Through their 5 O, In1 and In2 each share faces with 4 Ba, edges with 4 Ba, and corners with 5 In (In–O–In 143 to 180°). Through its 6 O, In3 shares faces with 8 Ba, and corners with 6 In (In–O–In 170 to 180°). Through its 4 O, In4 shares edges with 8 Ba, and corners with 4 In (In–O–In 175 to 180°).", "Another structure of this formula, one from the Materials Project in space group Ima2, lies 69 meV per atom below the crystal. That structure has a formation energy of −2.317 eV per atom and 17.0 Å³ per atom, and is listed with 18 atoms in its primitive cell. On its own mesh of k-points, that structure's gap is 1.4 eV in r²SCAN. The Materials Project or the COD lists a sample in that space group.", "No moments survive from a start with parallel spins.", "The band gap is indirect, from the zone-boundary point k = (0.5, 0, 0.5) to Γ. The least direct gap lies at Γ. Here k is in the reciprocal axes of the conventional cell."]}, "run_times": {"relaxation_and_ground_state": ["The learned potential PET-MAD, first guess at the structure, which DFT may not use (36 atoms): 15 s on 4 vCPUs (AMD EPYC).", "r²SCAN single point, 2 runs (36 atoms, 3×3×3 k-mesh, spin-polarised): 18 to 33 s each on 16 vCPUs.", "r²SCAN single point, 2 runs (18 atoms): 42 s (32 k-points, spin-polarised) and 49 s (126 k-points) on 4 vCPUs (Intel Xeon).", "r²SCAN relaxation, 4 runs: from 10 s (18 atoms, 72 k-points, 2 steps) to 52 s (36 atoms, 36 k-points, 7 steps) on 16 vCPUs, summing to 1.8 min.", "r²SCAN single point with band energies (18 atoms, 72 k-points, bands at 112 k-points): 28 s on 16 vCPUs (Intel Xeon).", "r²SCAN single point with band energies (18 atoms, 72 k-points, bands at 15 k-points): 82 s on 4 vCPUs (Intel Xeon).", "Together these used 62 vCPU-minutes."]}}